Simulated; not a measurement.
{"film": "amorphous In–Ga–Zn oxide (In:Ga:Zn = 1:1:4)", "defect": "an oxygen vacancy", "method": "Plane-wave PAW DFT in VASP 6.6.1, with the potentials In_d, Ga_d_GW, Zn, O and H, at 450 eV, in a periodic amorphous cell of about 72 metal atoms, made self-consistent at the one k-point (¼, ¼, ¼). Each run begins with a rough one in PBEsol, which in a charged cell gives a BRMIX warning, as it starts from neutral atoms. Every run is a single point at a structure that r²SCAN relaxed in our DFT code, in a cell that a learned potential had quenched. A defect's structure is a minimum from a search about one site. It needn't be the lowest there, nor its charge the stable one. The cell has one defect for about 100 O, and a uniform background cancels any charge. Its O are matched to the perfect film's by the least movement, which also names any vacant site, and a distance from the defect is from the nearest of that site and its H. r²SCAN and LAK are meta-GGAs, and HSE06 is a screened hybrid. A shift is a core electron's binding energy, as XPS sees it, less its element's mean in the perfect cell. An initial-state shift has no hole, and is that of the depth of r²SCAN's 1s level, for the metals too. A shift with the hole comes from the cost in total energy of taking an electron from one atom's O 1s, In 3d, Ga 2p or Zn 2p shell and out of the cell, while the valence electrons relax, without spin, and the atoms and the other core electrons are held. That cost less the 1s level's depth is set against its mean over eight O, or two atoms of that metal, drawn at random from the perfect cell, and the difference is added to the initial-state shift. A defect's cell is aligned with the perfect one on the levels of the half of the atoms that lie furthest from the defect. The atoms described are any hydroxyl's O, the nearest metal to any H on metal and, where electrons are trapped, the nearby metal or pair of metals whose spheres gain most s electrons in r²SCAN. Beside an H, those must also match the metals that hold the electrons in our DFT code. If that leaves no O or no metal, the most changed one is added, which is that within 4 Å whose 1s level the defect moves most, up or down. In, Ga and Zn count as bonded to O within 2.65, 2.35 and 2.5 Å, and to H within 2.45, 2.2 and 2.25, and H to O within 1.3.", "film's_making": "The film is modelled by 6 cubic, periodic and stoichiometric cells of 156 atoms, with no surface and no hydrogen of their own. A learned potential cooled each from a melt, at 10 K/ps from 1,900 to 700 K, at no pressure. 2 more of this film's cells were dropped for beginning to crystallise. r²SCAN relaxed the cells to zero pressure, though a cube keeps a shear stress of about 1 GPa, and aged them: it put a vacancy (neutral, and +2) or a proton at each O, or a hydride beside each metal atom, relaxed, undid that and relaxed again, and kept any form that was over 0.04 eV lower with no O–O or metal–metal bond. A wider search can still find lower ones. A sputtered or ALD film isn't made so, and its structure may differ.", "known_errors": "An initial-state shift can have the wrong sign beside a defect: in our first 450 or so defects, r²SCAN's hole added 0.4 to 1.0 eV at a hydroxyl, and took 0.3 to 1.0 eV from a metal with trapped electrons, 0.2 ± 0.1 from a hydride's metal and 0.1 ± 0.2 from an O beside a vacancy. Beside a charged defect that was alone, with no free carriers, the shifts would be roughly 0.2 eV higher for each positive charge and lower for each negative one, which can be 100% of them, and that isn't added. The few drawn atoms leave the zero of the shifts with a hole unsure by about 0.04 eV, or 8% of a shift of 0.5 eV. In five defects' cells, a cutoff of 600 eV or four k-points moved r²SCAN's shifts by at most 0.01 eV, or 2% of their mean size. Between gases, such shifts were within about 5% of those of PySCF with all electrons, though each metal had only two or three gases. No larger cell was tried, and no second code has repeated a film.", "lab_check": "Against hydroxyls' measured O 1s shifts in eight crystalline hydroxides and oxyhydroxides, r²SCAN's were 14% (0.16 eV) off on average, mostly too small, which passes our bar of 25%. LAK's and HSE06's were 12% off. In amorphous InGaZnO₄, ZnGa₂O₄ and ZnAl₂O₄, seven separations of O 1s from a metal's line, less the same in that metal's own oxide, were 92% (0.23 eV) off in r²SCAN, which misses that bar, though the sources themselves scatter by 0.1 to 0.3 eV. The shifts of metal–metal bonds in GaSe and InSe had the right sign and were 33% too small, but are too few for a test. No shift at a vacancy or a hydride was checked.", "series": "XPS shifts: oxygen vacancies in amorphous In–Ga–Zn oxide (In:Ga:Zn = 1:1:4)", "cell": {"name": "cell 5, site 98", "atoms_with_no_defect": "In12 Ga12 Zn48 O84", "side_Å": 12.55, "film's_density_g/cm³": 5.7}, "charge": "0", "metals_about_the_vacant_site_in_the_perfect_film": "InZn3", "atoms_within_4_Å_of_the_defect_or_described_below,_by_their_numbers_in_this_cell,_xyz_in_Å": "the vacant site: 0.00 0.00 0.00; Zn 30: -0.92 -0.78 -0.90; Zn 51: -0.67 0.63 1.28; Zn 46: 0.61 1.21 -0.94; In 7: 1.03 -2.03 0.79; O 105: -0.27 -1.19 2.29; O 75: -0.49 -2.67 -0.49; O 131: 2.11 1.97 -0.04; O 89: -2.52 0.16 -1.58; O 94: -0.66 2.08 -2.19; O 149: 0.57 1.73 2.54; O 82: 1.99 0.65 -2.34; O 150: -0.28 -1.20 -2.92; O 125: 2.32 -1.99 -1.01; O 141: 2.66 -0.98 1.54; O 116: -2.21 1.42 2.37; Zn 57: -1.27 0.58 -3.29; Ga 21: 2.23 2.23 1.78; Zn 29: 0.66 0.01 3.61; In 0: 1.84 -1.37 -2.95", "atoms": [{"line": "O 1s of atom 105", "is": "the most changed O within 4 Å", "neighbours_(and_how_many_O_each_metal_has)": "Zn at 1.94 Å (4 O), Zn at 2.02 Å (4 O), Zn at 2.13 Å (3 O), In at 2.15 Å (5 O)", "from_the_defect_Å": 2.59, "in_the_perfect_film": "Zn at 1.91 Å (4 O), Zn at 2.00 Å (4 O), Zn at 2.11 Å (4 O), In at 2.16 Å (6 O)", "moved_from_there_Å": 0.14, "initial-state_shift_in_r²SCAN_eV": 0.33, "of_which_the_change_from_the_perfect_film_eV": 0.27, "shift_with_the_hole_eV": {"r²SCAN": 0.01, "LAK": -0.01, "HSE06": 0.02}}, {"line": "Zn 2p of atom 30", "is": "a metal with a share of the trapped electrons", "neighbours": "O at 1.98, 1.98 and 2.16 Å; nearest metal Zn at 2.51 Å", "from_the_defect_Å": 1.51, "in_the_perfect_film": "O at 1.92, 1.93, 1.95 and 2.08 Å; nearest metal Zn at 2.73 Å", "moved_from_there_Å": 0.42, "s_electrons_gained_in_r²SCAN": 0.05, "initial-state_shift_in_r²SCAN_eV": 1.16, "of_which_the_change_from_the_perfect_film_eV": 0.97, "shift_with_the_hole_eV": {"r²SCAN": 0.46, "LAK": 0.42, "HSE06": 0.43}}], "other_atoms_within_4_Å": {"columns": "the atom (and its neighbours), its distance from the defect in Å, its initial-state shift in r²SCAN, and the change in that from the perfect film, in eV", "rows": ["Zn 51 (3 O, was 4 O) 1.58 1.15 0.60", "Zn 46 (3 O, was 4 O) 1.65 0.64 1.00", "In 7 (5 O, was 6 O) 2.41 -0.23 0.43", "O 75 (InZn3) 2.76 -0.13 0.15", "O 131 (InGaZn) 2.89 -0.40 0.06", "O 89 (InZn3) 2.98 0.10 -0.09", "O 94 (InZn3) 3.09 0.00 -0.16", "O 149 (GaZn3) 3.12 0.34 0.02", "O 82 (In2Zn2) 3.14 -0.12 0.03", "O 150 (InGaZn2) 3.17 0.43 -0.07", "O 125 (In2Ga) 3.22 -0.30 0.11", "O 141 (InGaZn) 3.22 -0.40 0.20", "O 116 (In2Zn2) 3.54 0.64 -0.16", "Zn 57 (4 O) 3.58 0.27 -0.07", "Ga 21 (4 O) 3.62 -0.16 -0.03", "Zn 29 (4 O) 3.67 0.33 -0.06", "In 0 (5 O) 3.74 0.17 0.05"]}, "initial-state_shifts_in_r²SCAN_of_the_cell's_83_O": {"mean_change_from_the_perfect_film_of_the_11_within_4_Å_eV": 0.03, "greatest_eV": {"here": 0.84, "at_the_same_sites_in_the_perfect_film": 0.85}, "number_over_+0.8_eV": {"here": 1, "at_the_same_sites_in_the_perfect_film": 1}}, "mean_seconds_for_one_hole_on_16_vCPUs,_with_the_last_two_starting_from_r²SCAN's_orbitals": {"the start in PBEsol": 1156, "r²SCAN": 1343, "LAK": 1315, "HSE06": 4331}, "run_times": ["r²SCAN ground state, with core levels and field gradients, in VASP, 2 runs (155 to 156 atoms): 570 to 602 s each on 16 vCPUs (AMD EPYC).", "single points with a core hole in r²SCAN, then LAK, then HSE06, in VASP, 2 runs (155 atoms): 5,019 to 11,275 s each on 16 vCPUs (AMD EPYC).", "LAK ground state, with core levels and field gradients, in VASP (155 atoms): 613 s on 16 vCPUs (Intel Xeon).", "HSE06 ground state, with core levels and field gradients, in VASP (155 atoms): 2,747 s on 16 vCPUs (AMD EPYC)."]}